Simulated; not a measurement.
{"formula": "YbBiBr6", "space_group": "R3", "property": "Bader charges", "method": {"name": "r²SCAN+rVV10, with Bader's analysis of the density", "program": "our DFT code", "known_error": "In our tests on over 100 crystals, our DFT code's and VASP's mean charges of an element differed by 0.01 e in the median, and by about 0.3 e at most, in perchlorates, where our DFT code's match a calculation with all the electrons."}, "notes": ["A Bader charge is not an oxidation state: in a salt it's usually smaller, and in an alloy it also counts how the atoms share the space.", "Our own script averages the atoms' charges, and gives any maximum of the density on a bond between two like atoms of a non-metal or metalloid to those atoms.", "The values leave out spin–orbit coupling.", "The remaining notes are on the crystal's structure and ground state.", "r²SCAN binds trivalent Yb too weakly, by about 0.6 eV for each Yb atom beyond its usual error, and divalent YbCl₂ by 0.4, in our tests against measurement. It also puts Yb's filled 4f levels too high, which narrows the gap of a compound of divalent Yb or closes it.", "Beside the open 4f shell of trivalent Ce, Eu or Yb, the gap in r²SCAN+rVV10 usually opens at the 4f levels, and was 4 to 8 times too narrow in our tests on five oxides.", "r²SCAN+rVV10 can choose the wrong magnetic order, or give one to a crystal that really has none."], "structure": {"cell": {"a": 7.085, "c": 18.667}, "sites": [["Yb", "3a", 0, 0, 0], ["Bi", "3a", 0, 0, 0.3325], ["Br", "9b", 0.0091, 0.3481, 0.7513], ["Br", "9b", 0.0126, 0.6668, 0.5822]], "relaxed_in": "r²SCAN+rVV10", "starting_structure": "a guess, made by putting other elements into another crystal's structure, and relaxing or resizing it with learned potentials"}, "values": {"mean_charges_e": {"Yb": 1.93, "Bi": 1.52, "Br": -0.57}, "mean_basin_volumes_Å3": {"Yb": 14.7, "Bi": 21.8, "Br": 38.6}}, "ground_state": {"method": "r²SCAN+rVV10", "program": "our DFT code", "energy_above_hull_meV_per_atom": 1, "magnetic_order": "antiferromagnetic"}, "run_times": {"this_property": ["Our DFT code, r²SCAN+rVV10 single point with Bader charges (16 atoms, 72 k-points, spin-polarised): 15 min on 16 vCPUs (Intel Xeon)."]}}